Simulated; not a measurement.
{"formula": "BaSr2MgSe4", "space_group": "Cmcm", "property": "spin–orbit splittings at the band edges", "method": {"name": "r²SCAN with spin–orbit coupling", "program": "dft", "known_error": "In our tests on 11 semiconductors with no atom heavier than tellurium, r²SCAN's split-off energies were typically 5% under the measured ones (in Carrier and Wei, arXiv:cond-mat/0403409), while its gaps are usually too narrow, and its spin splittings have had only one test against measurement (Sakano et al., arXiv:1205.3005)."}, "notes": ["The bands, and so the gap, were made self-consistent with spin–orbit coupling, with no atom moved.", "The crystal has an inversion, which with time reversal keeps every level twofold, so no band's spins are split.", "Coordinates of k are in the reciprocal axes of the conventional cell.", "The remaining notes are on the crystal's structure and ground state.", "The gap in r²SCAN+rVV10 is typically 20 to 30% too narrow, by our tests."], "structure": {"cell": {"a": 4.376, "b": 14.689, "c": 15.146}, "sites": [["Ba", "4c", 0, 0.1161, 0.25], ["Sr", "8f", 0, 0.3689, 0.0504], ["Mg", "4c", 0, 0.8451, 0.25], ["Se", "4a", 0, 0, 0], ["Se", "4c", 0, 0.4422, 0.25], ["Se", "8f", 0, 0.267, 0.624]], "relaxed_in": "r²SCAN+rVV10", "starting_structure": "a calculated one from the Alexandria database"}, "values": {"r²SCAN_gap_without_the_coupling_eV": 2.41, "r²SCAN_gap_with_the_coupling_eV": 2.34, "valence_top_at": "Γ", "conduction_bottom_at": "zone-boundary point k = (0, 1, 0)", "valence_spin_splitting_meV": 0, "valence_spin_splitting_coefficient_α_eV_Å": 0, "conduction_spin_splitting_meV": 0, "conduction_spin_splitting_coefficient_α_eV_Å": 0}, "ground_state": {"method": "r²SCAN+rVV10", "program": "dft", "energy_above_hull_meV_per_atom": 49, "magnetic_order": "none"}, "notes_on_the_results": {"notes": ["Without the coupling, neither edge is a threefold level that lies clear of the other bands, so no split-off energy is given."]}, "run_times": {"this_property": ["r²SCAN single point, 2 runs (16 atoms): 14 s (24 k-points) and 28 s (80 k-points) on 4 vCPUs (AMD EPYC).", "r²SCAN single point with band energies (16 atoms, 24 k-points, bands at 60 k-points): 15 s on 16 vCPUs (AMD EPYC).", "r²SCAN single point with band energies (16 atoms, 24 k-points, bands at 10 k-points): 20 s on 4 vCPUs (AMD EPYC).", "r²SCAN+SOC single point with band energies (16 atoms, 24 k-points, with a search for the band edges over many further k-points): 29 s on 16 vCPUs (AMD EPYC).", "Together these used 16 vCPU-minutes."]}}